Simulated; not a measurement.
{"formula": "Ti5Si3", "space_group": "P6_3/mcm", "property": "relaxed structure and ground state", "method": {"name": "vdW-DF2", "program": "VASP 6.6.1", "in_general": "The crystal is relaxed with density functional theory in VASP, a plane-wave PAW code, using vdW-DF2, a nonlocal van der Waals functional, with spin. DFT starts from a learned potential's guess (PET-MAD or PET-OMat) where that lies near the starting structure, and from the starting structure too where the guess goes far. A few collinear magnetic orders are tried wherever a moment survives, and the relaxation keeps the starting symmetry unless such an order lowers it. All this is at 0 K, for perfectly ordered crystals, without zero-point energy, spin–orbit coupling or a Hubbard U. VASP gives the energies, forces and stresses, and our own optimiser moves the atoms and the cell, with the stress corrected for the finite cutoff."}, "structure": {"cell": {"a": 7.563, "c": 5.216}, "sites": [["Ti", "4d", "1/3", "2/3", 0], ["Ti", "6g", 0.251, 0, 0.25], ["Si", "6g", 0.6104, 0, 0.25]], "relaxed_in": "vdW-DF2", "starting_structure": "a measured one from the Crystallography Open Database", "before_relaxation": {"space_group": "P6_3/mcm", "cell": {"a": 7.465, "c": 5.162}, "sites": [["Ti", "4d", "1/3", "2/3", 0], ["Ti", "6g", 0.23, 0, 0.25], ["Si", "6g", 0.6, 0, 0.25]]}}, "values": {"volume_Å3_per_atom": 16.15, "density_g_per_cm3": 4.16, "formation_energy_eV_per_atom": -0.53, "band_gap_eV": 0.0, "magnetic_order": "none"}, "measured": ["Measured at an unlisted temperature: a = 7.465 Å and c = 5.162 Å (Journal of Metals 3, 772, 1951; COD 1541130). The relaxed volume is 3.7% larger. In the measured cell, the relaxed fractional coordinates put every atom within 0.16 Å of its measured place."], "notes_on_the_results": {"notes": ["Relaxed Ti₅Si₃: space group P6_3/mcm, 16 atoms in the primitive cell, 16.15 Å³ per atom, 4.16 g/cm³", "Neighbours: Ti1 has 8 Ti (2 at 2.61 and 6 at 3.16 Å) and 6 Si at 2.68 Å. Ti2 has 5 Si (2 at 2.59, 1 at 2.72 and 2 at 2.81 Å) and 10 Ti (4 at 3.16, 4 at 3.23 and 2 at 3.29 Å). Si has 9 Ti at 2.59 to 2.81 Å. The shortest Si–Si distance is 3.10 Å.", "Formation energy: −0.530 eV per atom, from hcp Ti (space group P6_3/mmc) and Si (space group Fd-3m).", "Magnetism: no moments. No lower state came from starting with parallel spins.", "Band gap (vdW-DF2): none, so it is a metal. The density of states at the Fermi level, averaged over about 0.1 eV, is 0.63 per eV per atom."]}, "run_times": {"this_calculation": ["VASP, vdW-DF2 single point, 4 runs (16 atoms): from 58 s (150 k-points, light settings) to 2.8 min (216 k-points) on 32 vCPUs (Intel Xeon), summing to 7.5 min.", "The learned potential PET-OMat, finite-difference Hessian to precondition DFT's relaxation, 2 runs (16 atoms): 8 to 11 s each on 4 vCPUs (AMD EPYC).", "VASP, vdW-DF2 relaxation, 2 runs (16 atoms): 5.2 min (216 k-points, 3 steps) and 5.9 min (96 k-points, 4 steps) on 32 vCPUs.", "VASP, vdW-DF2 single point with band energies (16 atoms, 216 k-points, bands at 68 k-points): 4.2 min on 32 vCPUs (Intel Xeon).", "Together these used 12 vCPU-hours."]}}